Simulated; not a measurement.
{"formula": "BiNb3O9", "space_group": "P2_1/m", "property": "Bader charges", "method": {"name": "r²SCAN, with Bader's analysis of the density", "program": "our DFT code", "known_error": "In our tests on over 100 crystals, our DFT code's and VASP's mean charges of an element differed by 0.01 e in the median, and by about 0.3 e at most, in perchlorates, where our DFT code's match a calculation with all the electrons."}, "notes": ["Sites are numbered by element in the order of the structure's list, and are given only where an element's atoms differ by 0.05 e or more.", "A Bader charge is not an oxidation state: in a salt it's usually smaller, and in an alloy it also counts how the atoms share the space.", "Our own script averages the atoms' charges, and gives any maximum of the density on a bond between two like atoms of a non-metal or metalloid to those atoms.", "The values leave out spin–orbit coupling."], "values": {"mean_charges_e": {"Bi": 2.09, "Nb": 2.9, "O": -1.2}, "charges_of_unlike_sites_e": {"Nb1": 2.94, "Nb2": 2.87, "O1": -1.14, "O2": -1.22, "O3": -1.23, "O4": -1.2, "O5": -1.27, "O6": -1.12}, "mean_basin_volumes_Å3": {"Bi": 16.8, "Nb": 9.1, "O": 13.7}}, "structure": {"cell": {"a": 5.379, "b": 7.533, "c": 8.259, "beta": 92.17}, "sites": [["Bi", "2e", 0.0384, 0.25, 0.4396], ["Nb", "2a", 0, 0, 0], ["Nb", "4f", 0.4756, 0.0073, 0.701], ["O", "2e", 0.0887, 0.25, 0.9833], ["O", "2e", 0.3471, 0.25, 0.6593], ["O", "2e", 0.4348, 0.25, 0.3108], ["O", "4f", 0.1556, 0.5569, 0.7885], ["O", "4f", 0.2651, 0.5386, 0.4662], ["O", "4f", 0.3201, 0.552, 0.1214]], "relaxed_in": "r²SCAN", "starting_structure": "a calculated one from the Alexandria database"}, "ground_state": {"method": "r²SCAN", "program": "our DFT code", "energy_above_hull_meV_per_atom": 13, "magnetic_order": "none"}, "notes_on_the_results": {"notes": ["The remaining notes are on the crystal's structure and ground state.", "Without spin–orbit coupling, a wide gap in r²SCAN of an oxide of Bi is typically within about 10% of the measured edge of absorption."]}, "run_times": {"this_property": ["Our DFT code, r²SCAN single point with Bader charges (26 atoms, 112 k-points): 15 s on 16 vCPUs (AMD EPYC)."]}}